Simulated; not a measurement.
{"series": "Crystals in Amm2 with 2 C, 1 Ni and 1 X in the primitive cell: Hall coefficients", "what_changes": "the element X, and at times its site or the structure's type", "about": "These values are gathered from the members' own records, and the series may have further members that aren't given here. A pair of members is compared in the methods that have both. The methods disagree on it if two put it in opposite orders, each by more than any stated margin, and it's otherwise too close to tell if one is within that margin. Signs are counted likewise. A percentage is null where the mean size is within the margin. Agreement between methods doesn't show that they're right.", "quantities": [{"quantity": "the mean weak-field Hall coefficient at 295 K, for equal mean free paths, in 1e-10 m³/C", "methods_and_checks": ["Plane-wave PAW DFT, on perfect crystals at zero pressure, some of which may really be disordered, or stable only at another pressure or temperature. The main method is r²SCAN. Every method takes the main one's 0 K lattice. The transport is semiclassical, and the scattering isn't calculated: all states are assumed to have equal paths. The mean is a third of the Hall tensor's trace, and is negative for electrons. Our Hall coefficients missed their lab check, which was fixed beforehand for equal paths. In 15 nonmagnetic compounds at room temperature, two of them silicides and none an aluminide, the main method's differed from the measured ones by a median 59%, with one sign wrong, and 5 of 14 elements' signs were wrong too. For equal times the compounds' differed by 57%, with no sign wrong. With the phonons' own scattering they differed by 39%, with no sign wrong, in the 14 that gave a value. Most of the measurements are of films or were read off figures, and three doubtful ones were left out. Other studies of three of our worst misses, which we looked for only afterwards, differ from those used by up to tenfold and lie nearer to ours, so these figures may overstate our errors up to twofold."], "members": [{"member": "YNiC2 (Amm2)", "note": "Its lattice has imaginary harmonic phonons at 295 K in r²SCAN, PBEsol and RPBE, of up to 9.4i meV. Whether the real crystal keeps this structure wasn't calculated. In PBEsol the program warned that its phonons hadn't converged with their meshes. For a field along at least one axis, the Hall coefficient's sign depends on the scattering. In r²SCAN its ρλ differs 6.1-fold between directions, so a polycrystal's Hall coefficient can lie far from this mean.", "r²SCAN": 4.96, "PBEsol": 4.01, "LAK": 5.04, "HSE06": 9.41, "r²SCAN with spin–orbit coupling": 4.95}, {"member": "LaNiC2 (Amm2)", "note": "For a field along at least one axis, the Hall coefficient's sign depends on the scattering. In r²SCAN its ρλ differs 2.1-fold between directions, so a polycrystal's Hall coefficient can lie far from this mean.", "r²SCAN": 0.539, "PBEsol": 0.015, "LAK": 0.868, "HSE06": 1.07, "r²SCAN with spin–orbit coupling": 0.472}, {"member": "LuNiC2 (Amm2)", "note": "Its lattice has imaginary harmonic phonons at 295 K in r²SCAN, PBEsol and RPBE, of up to 11i meV. Whether the real crystal keeps this structure wasn't calculated. In PBEsol the program warned that its phonons hadn't converged with their meshes. For a field along at least one axis, the Hall coefficient's sign depends on the scattering. In r²SCAN its ρλ differs 6.8-fold between directions, so a polycrystal's Hall coefficient can lie far from this mean.", "r²SCAN": 7.79, "PBEsol": 6.2, "LAK": 8.81, "HSE06": 11.9, "r²SCAN with spin–orbit coupling": 7.75}], "agreement": {"margin": 0.05, "all methods": {"on_each_member's_sign": {"agree": 2, "disagree": 0, "too_close_to_tell": 1}, "on_each_pair's_order": {"agree": 3, "disagree": 0}}, "PBEsol against r²SCAN": {"on_each_member's_sign": {"agree": 2, "disagree": 0, "too_close_to_tell": 1}, "on_each_pair's_order": {"agree": 3, "disagree": 0}, "mean_difference": -1.02, "mean_absolute_difference_as_percent_of_the_mean_size": 23.1, "mean_absolute_difference_in_changes_between_members_as_percent_of_their_mean_size": 14.7}, "LAK against r²SCAN": {"on_each_member's_sign": {"agree": 3, "disagree": 0}, "on_each_pair's_order": {"agree": 3, "disagree": 0}, "mean_difference": 0.476, "mean_absolute_difference_as_percent_of_the_mean_size": 10.8, "mean_absolute_difference_in_changes_between_members_as_percent_of_their_mean_size": 13.0}, "HSE06 against r²SCAN": {"on_each_member's_sign": {"agree": 3, "disagree": 0}, "on_each_pair's_order": {"agree": 3, "disagree": 0}, "mean_difference": 3.03, "mean_absolute_difference_as_percent_of_the_mean_size": 68.4, "mean_absolute_difference_in_changes_between_members_as_percent_of_their_mean_size": 54.0}, "r²SCAN with spin–orbit coupling against r²SCAN": {"on_each_member's_sign": {"agree": 3, "disagree": 0}, "on_each_pair's_order": {"agree": 3, "disagree": 0}, "mean_difference": -0.039, "mean_absolute_difference_as_percent_of_the_mean_size": 0.9, "mean_absolute_difference_in_changes_between_members_as_percent_of_their_mean_size": 0.8}}}, {"quantity": "the mean weak-field Hall coefficient at 295 K, for equal relaxation times, in 1e-10 m³/C", "methods_and_checks": ["Plane-wave PAW DFT, on perfect crystals at zero pressure, some of which may really be disordered, or stable only at another pressure or temperature. The main method is r²SCAN. Every method takes the main one's 0 K lattice. The transport is semiclassical, and the scattering isn't calculated: all states are assumed to have equal times. The mean is a third of the Hall tensor's trace, and is negative for electrons. Our Hall coefficients missed their lab check, which was fixed beforehand for equal paths. In 15 nonmagnetic compounds at room temperature, two of them silicides and none an aluminide, the main method's differed from the measured ones by a median 59%, with one sign wrong, and 5 of 14 elements' signs were wrong too. For equal times the compounds' differed by 57%, with no sign wrong. With the phonons' own scattering they differed by 39%, with no sign wrong, in the 14 that gave a value. Most of the measurements are of films or were read off figures, and three doubtful ones were left out. Other studies of three of our worst misses, which we looked for only afterwards, differ from those used by up to tenfold and lie nearer to ours, so these figures may overstate our errors up to twofold."], "members": [{"member": "YNiC2 (Amm2)", "note": "Its lattice has imaginary harmonic phonons at 295 K in r²SCAN, PBEsol and RPBE, of up to 9.4i meV. Whether the real crystal keeps this structure wasn't calculated. In PBEsol the program warned that its phonons hadn't converged with their meshes. For a field along at least one axis, the Hall coefficient's sign depends on the scattering. In r²SCAN its ρλ differs 6.1-fold between directions, so a polycrystal's Hall coefficient can lie far from this mean.", "r²SCAN": 10.9, "PBEsol": 10.0, "LAK": 11.4, "HSE06": 12.9, "r²SCAN with spin–orbit coupling": 10.8}, {"member": "LaNiC2 (Amm2)", "note": "For a field along at least one axis, the Hall coefficient's sign depends on the scattering. In r²SCAN its ρλ differs 2.1-fold between directions, so a polycrystal's Hall coefficient can lie far from this mean.", "r²SCAN": 1.41, "PBEsol": 1.46, "LAK": 1.45, "HSE06": 2.2, "r²SCAN with spin–orbit coupling": 1.36}, {"member": "LuNiC2 (Amm2)", "note": "Its lattice has imaginary harmonic phonons at 295 K in r²SCAN, PBEsol and RPBE, of up to 11i meV. Whether the real crystal keeps this structure wasn't calculated. In PBEsol the program warned that its phonons hadn't converged with their meshes. For a field along at least one axis, the Hall coefficient's sign depends on the scattering. In r²SCAN its ρλ differs 6.8-fold between directions, so a polycrystal's Hall coefficient can lie far from this mean.", "r²SCAN": 12.7, "PBEsol": 11.8, "LAK": 13.6, "HSE06": 15.4, "r²SCAN with spin–orbit coupling": 12.6}], "agreement": {"margin": 0.05, "all methods": {"on_each_member's_sign": {"agree": 3, "disagree": 0}, "on_each_pair's_order": {"agree": 3, "disagree": 0}}, "PBEsol against r²SCAN": {"on_each_member's_sign": {"agree": 3, "disagree": 0}, "on_each_pair's_order": {"agree": 3, "disagree": 0}, "mean_difference": -0.583, "mean_absolute_difference_as_percent_of_the_mean_size": 7.4, "mean_absolute_difference_in_changes_between_members_as_percent_of_their_mean_size": 8.4}, "LAK against r²SCAN": {"on_each_member's_sign": {"agree": 3, "disagree": 0}, "on_each_pair's_order": {"agree": 3, "disagree": 0}, "mean_difference": 0.48, "mean_absolute_difference_as_percent_of_the_mean_size": 5.8, "mean_absolute_difference_in_changes_between_members_as_percent_of_their_mean_size": 7.6}, "HSE06 against r²SCAN": {"on_each_member's_sign": {"agree": 3, "disagree": 0}, "on_each_pair's_order": {"agree": 3, "disagree": 0}, "mean_difference": 1.83, "mean_absolute_difference_as_percent_of_the_mean_size": 22.0, "mean_absolute_difference_in_changes_between_members_as_percent_of_their_mean_size": 16.9}, "r²SCAN with spin–orbit coupling against r²SCAN": {"on_each_member's_sign": {"agree": 3, "disagree": 0}, "on_each_pair's_order": {"agree": 3, "disagree": 0}, "mean_difference": -0.0833, "mean_absolute_difference_as_percent_of_the_mean_size": 1.0, "mean_absolute_difference_in_changes_between_members_as_percent_of_their_mean_size": 0.4}}}, {"quantity": "the transverse magnetoresistance at 295 K, in 10 T and for a path of 10 nm, in %", "methods_and_checks": ["Plane-wave PAW DFT, on perfect crystals at zero pressure, some of which may really be disordered, or stable only at another pressure or temperature. The main method is r²SCAN. Every method takes the main one's 0 K lattice. The transport is semiclassical, and the scattering isn't calculated: all states are assumed to have equal paths. It's a mean over three axes at right angles, and has no lab check."], "members": [{"member": "YNiC2 (Amm2)", "note": "Its lattice has imaginary harmonic phonons at 295 K in r²SCAN, PBEsol and RPBE, of up to 9.4i meV. Whether the real crystal keeps this structure wasn't calculated. In PBEsol the program warned that its phonons hadn't converged with their meshes.", "r²SCAN": 0.48, "PBEsol": 0.49, "LAK": 0.51, "HSE06": 0.42, "r²SCAN with spin–orbit coupling": 0.48}, {"member": "LaNiC2 (Amm2)", "r²SCAN": 0.39, "PBEsol": 0.42, "LAK": 0.41, "HSE06": 0.49, "r²SCAN with spin–orbit coupling": 0.4}, {"member": "LuNiC2 (Amm2)", "note": "Its lattice has imaginary harmonic phonons at 295 K in r²SCAN, PBEsol and RPBE, of up to 11i meV. Whether the real crystal keeps this structure wasn't calculated. In PBEsol the program warned that its phonons hadn't converged with their meshes.", "r²SCAN": 0.43, "PBEsol": 0.47, "LAK": 0.44, "HSE06": 0.51, "r²SCAN with spin–orbit coupling": 0.44}], "agreement": {"margin": 0.01, "all methods": {"on_each_member's_sign": {"agree": 3, "disagree": 0}, "on_each_pair's_order": {"agree": 1, "disagree": 2}}, "PBEsol against r²SCAN": {"on_each_member's_sign": {"agree": 3, "disagree": 0}, "on_each_pair's_order": {"agree": 3, "disagree": 0}, "mean_difference": 0.0267, "mean_absolute_difference_as_percent_of_the_mean_size": 6.2, "mean_absolute_difference_in_changes_between_members_as_percent_of_their_mean_size": 33.3}, "LAK against r²SCAN": {"on_each_member's_sign": {"agree": 3, "disagree": 0}, "on_each_pair's_order": {"agree": 3, "disagree": 0}, "mean_difference": 0.02, "mean_absolute_difference_as_percent_of_the_mean_size": 4.6, "mean_absolute_difference_in_changes_between_members_as_percent_of_their_mean_size": 22.2}, "HSE06 against r²SCAN": {"on_each_member's_sign": {"agree": 3, "disagree": 0}, "on_each_pair's_order": {"agree": 1, "disagree": 2}, "mean_difference": 0.04, "mean_absolute_difference_as_percent_of_the_mean_size": 18.5, "mean_absolute_difference_in_changes_between_members_as_percent_of_their_mean_size": 177.8}, "r²SCAN with spin–orbit coupling against r²SCAN": {"on_each_member's_sign": {"agree": 3, "disagree": 0}, "on_each_pair's_order": {"agree": 3, "disagree": 0}, "mean_difference": 0.00667, "mean_absolute_difference_as_percent_of_the_mean_size": 1.5, "mean_absolute_difference_in_changes_between_members_as_percent_of_their_mean_size": 11.1}}}]}